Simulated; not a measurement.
{"title": "Ligand's removal by a reducing agent's fragment, on bare Rh(111): first AlMe₂Cl monomer dissociates at its bond to Cl; and in this step the two parts join again and leave", "sort": "ligand's removal by a reducing agent's fragment", "process": "Steps of this sort occur in the reducing step of a metal's deposition. These molecules and this surface are one of many combinations that were calculated for comparison, and need not be a working process.", "equation": "Cl* + AlMe₂* → AlMe₂Cl", "notation": "A star marks what is bound to the surface. Me is methyl.", "surface": "bare Rh(111), carrying the product of AlMe₂Cl → AlMe₂* + Cl*. Its Al atom is bonded to three Rh of the face's own", "molecules": ["AlMe₂Cl, chlorodimethylaluminium (DMAC)"], "series": [{"series": "on several surfaces: first AlMe₂Cl monomer dissociates at its bond to Cl; and in this step the two parts join again and leave", "what_changes": "the surface", "here": "bare Rh(111)"}], "method": {"slab": "The slab was cut from the bulk crystal, with 4 atomic layers. The lowest 2 are held at the bulk's places. The cell has r²SCAN+rVV10's own lattice constants. For this record DFT relaxed all but the 32 held atoms of the slab's 74 (AlRh₆₄C₂H₆Cl), in a periodic cell of 10.71 by 10.71 Å at 120° (0.99 nm²) that is 25 Å high.", "dft": "Plane-wave PAW DFT in our DFT code, with a cutoff of 510 eV (around which the plane waves fade out), a 3×3 mesh of k-points centred on Γ, Gaussian smearing of 0.2 eV and a dipole correction. Each gas is one molecule in a box, at the same cutoff. Structures were converged on r²SCAN+rVV10's own forces, to 0.03 eV/Å unless a doubt says otherwise, by our optimiser, in which a learned potential only chooses the next point. Each energy is then a single point with a search for lower electronic states, magnetic ones included. That search keeps the metal's magnetic order.", "search": "Paths were searched with the potential PET-MAD (PET-MAD-S 1.6, learned from r²SCAN without spin), with D3(BJ) added. From 1 choice of reacting atoms it relaxed 196 poses with the bonds half made, tried to climb from 8 of them to saddles, and drove the bonds from 20 other starts, and found 26 paths, repeats included. A second learned potential made 121 further searches for saddles. 6 of the lowest paths were then tried in DFT. The record gives one that runs downhill from the gas if there is one, and otherwise the lowest, preferring those without side reactions. Each saddle has a negative curvature in DFT, and was followed down on both sides. A lower path, or another reaction altogether, may exist.", "zero_point_terms": "They are harmonic, from the vibrations of 16 atoms at and around the reacting bonds, with all the others held. Each is for r²SCAN+rVV10's own states, and needn't suit a method whose value is between others.", "warnings": "The optimiser's points go through the program's interface for dynamics, which can warn of a trajectory's energy whenever the search jumps to an unrelated structure. A real change of electronic state at a given structure shows against its single point, and is then listed as a doubt."}, "known_errors": ["This sort of step hasn't been checked against measurements. Where 17 of our saddles' energies from the gas were set against experiments, mostly for small molecules on silicon and metals, r²SCAN+rVV10 was off by 0.38 eV on average (70% of their mean size), and too low in 16. On the same structures the error was 0.30 eV (55%) in rev-vdW-DF2, 0.28 eV (51%) in RPBE.", "In 97 random steps of this kind, searched with one potential, a second search with twice the tries found a path more than 0.1 eV lower, or one with no barrier, in 16, where barriers averaged 0.9 eV. Three slower ones hadn't ended, and neither search can find a mechanism that wasn't among its routes.", "On our structures, mostly of non-metals, VASP's single points repeated 133 of r²SCAN+rVV10's barriers to 0.008 eV on average (1% of their mean size), and 159 reaction energies to 0.012 eV (1%). A finer k-mesh moved such values by under 0.01 eV on average (under 1%), and by 0.17 eV at most.", "Energies are electronic ones, extrapolated to no smearing, with no zero-point, thermal or entropy terms and no spin–orbit coupling. They hold for this slab and coverage, and the slab's size wasn't varied for this case."], "doubts": ["Some of these results are doubtful; see the notes after them."], "reacting_bonds": {"site_and_mechanism": "from neighbouring sites", "bonds_to_form": ["Al65–Cl74"], "bonds_free_to_break_or_stay": ["Al65–Rh50", "Al65–Rh54", "Al65–Rh55", "Cl74–Rh51", "Cl74–Rh52", "Cl74–Rh56", "C66–Rh50"]}, "outcome": "One saddle was found on the path. The path's largest rise is from the surface before the step to the products apart.", "values": [{"quantity": "barrier", "definition": "The energy of the saddle less that of the surface before the step.", "eV": {"r²SCAN+rVV10": 0.24, "rev-vdW-DF2": 0.26, "RPBE": 0.2}, "agreement": "The slab's 2 methods with dispersion span 0.02 eV, or 8% of r²SCAN+rVV10's value.", "zero_point_term_to_add_eV": {"r²SCAN+rVV10": -0.01}}, {"quantity": "reverse barrier", "definition": "The energy of the saddle less that of the path's end.", "eV": {"r²SCAN+rVV10": 0.12, "rev-vdW-DF2": 0.12, "RPBE": 0.17}, "agreement": "The slab's 2 methods with dispersion span 0.00 eV, or 0% of r²SCAN+rVV10's value.", "zero_point_term_to_add_eV": {"r²SCAN+rVV10": -0.01}}, {"quantity": "largest rise", "definition": "Each method's own largest rise from one state to a later one, between the reactants and the products, among the states that it calculated. In r²SCAN+rVV10 it's from the surface before the step to the products apart.", "eV": {"r²SCAN+rVV10": 2.58, "rev-vdW-DF2": 2.2, "RPBE": 0.78}, "agreement": "The slab's 2 methods with dispersion span 0.38 eV, or 15% of r²SCAN+rVV10's value.", "zero_point_term_to_add_eV": {"r²SCAN+rVV10": -0.02}}, {"quantity": "reaction energy", "definition": "The energy of the products apart less that of the surface before the step. It's negative where the step releases energy. The surface after was relaxed from this path's end, and may not be in its lowest form.", "eV": {"r²SCAN+rVV10": 2.58, "rev-vdW-DF2": 2.2, "RPBE": 0.78}, "zero_point_term_to_add_eV": {"r²SCAN+rVV10": -0.02}}, {"quantity": "reaction energy before anything leaves", "definition": "The energy of the path's end less that of the surface before the step.", "eV": {"r²SCAN+rVV10": 0.12, "rev-vdW-DF2": 0.14, "RPBE": 0.03}, "zero_point_term_to_add_eV": {"r²SCAN+rVV10": 0.01}}, {"quantity": "desorption energy of what leaves", "definition": "The energy of the products apart less that of the path's end. It includes the surface's relaxation afterwards, and no barrier to it was searched for.", "eV": {"r²SCAN+rVV10": 2.46, "rev-vdW-DF2": 2.06, "RPBE": 0.75}, "zero_point_term_to_add_eV": {"r²SCAN+rVV10": -0.03}}], "rate_constants": {"about": "log₁₀ of rates in s⁻¹ over one saddle at one site, by harmonic transition-state theory. Each takes its method's energies, and r²SCAN+rVV10's quantum vibrations of the atoms that the zero-point terms cover, with those under 50 cm⁻¹ raised to that. The spread is that of the methods with dispersion. It isn't the whole error, since tunnelling, other paths, anharmonic motion and the other atoms' entropy are left out. None is given where a barrier is too low for the theory, or from a molecule that the method binds by under 3kT. They haven't been checked against measurements, and aren't rates of growth or etching.", "tables": [{"of": "From the surface before the step over the saddle. The products lie above this saddle, so the whole step can be far slower.", "rates": [{"celsius": 100, "log10_per_second": {"r²SCAN+rVV10": 9.1, "rev-vdW-DF2": 8.9, "RPBE": 9.7}, "spread_in_decades": 0.2}, {"celsius": 200, "log10_per_second": {"r²SCAN+rVV10": 9.8, "rev-vdW-DF2": 9.6, "RPBE": 10.2}, "spread_in_decades": 0.2}, {"celsius": 300, "log10_per_second": {"r²SCAN+rVV10": 10.3, "rev-vdW-DF2": 10.1, "RPBE": 10.6}, "spread_in_decades": 0.2}, {"celsius": 400, "log10_per_second": {"r²SCAN+rVV10": 10.6, "rev-vdW-DF2": 10.5, "RPBE": 10.9}, "spread_in_decades": 0.1}]}, {"of": "Backwards from the path's end over the saddle. The molecule can desorb instead, so this doesn't rank gases by how readily they react.", "rates": [{"celsius": 100, "log10_per_second": {"r²SCAN+rVV10": 11.2, "rev-vdW-DF2": 11.1, "RPBE": 10.4}, "spread_in_decades": 0.1}, {"celsius": 200, "log10_per_second": {"r²SCAN+rVV10": 11.6, "rev-vdW-DF2": 11.5, "RPBE": 11.0}, "spread_in_decades": 0.1}, {"celsius": 300, "log10_per_second": {"r²SCAN+rVV10": 11.8, "rev-vdW-DF2": 11.7, "RPBE": 11.3}, "spread_in_decades": 0.1}, {"celsius": 400, "log10_per_second": {"r²SCAN+rVV10": 11.9, "rev-vdW-DF2": 11.9, "RPBE": 11.5}, "spread_in_decades": 0.0}]}]}, "notes": ["Where two minima follow each other on the path, the saddle between them wasn't located. They can differ in conformation or in bonding.", "A separate search over sites and conformers found no product of this equation alone that lies more than 0.05 eV below this path's.", "In rev-vdW-DF2 the atoms' moments differ much from r²SCAN+rVV10's in the surface before the step, the saddle, the path's end and the surface after the step.", "In RPBE the atoms' moments differ much from r²SCAN+rVV10's in the surface before the step, the saddle, the path's end and the surface after the step."], "states": {"about": "All of these are r²SCAN+rVV10's, unless a key names another method. An atom's number is its place in the cell, and a bonded neighbour is any atom within about 1.3 times the sum of the covalent radii, which at a saddle can be a mere contact. Energies count from the surface before the step, with any arriving gas far away. An imaginary wavenumber is from DFT's curvature along a direction that the optimiser's model gave, so its size is a lower limit. Atoms' moments are Hirshfeld's. Where a molecule has no bound empty level, its LUMO is a state of its box. A d band's centre is taken from 10 eV below the Fermi level to 5 eV above. The dipole is the whole cell's, and is positive where its positive end is on top.", "in_order": [{"state": "the surface before the step", "is": "a minimum", "energy_eV": 0.0, "lengths_Å": {"Al65–Cl74": 4.19, "Al65–Rh50": 2.5, "Al65–Rh54": 2.43, "Al65–Rh55": 2.45, "Cl74–Rh51": 2.45, "Cl74–Rh52": 2.43, "Cl74–Rh56": 2.45, "C66–Rh50": 2.14}, "bonded_neighbours_Å": {"Rh50": "C66 2.14, Al65 2.50, 9 Rh at 2.67 to 2.84", "Rh51": "Cl74 2.45, 9 Rh at 2.61 to 2.74", "Rh52": "Cl74 2.43, 9 Rh at 2.62 to 2.76", "Rh54": "Al65 2.43, 9 Rh at 2.61 to 2.75", "Rh55": "Al65 2.45, 9 Rh at 2.65 to 2.76", "Rh56": "Cl74 2.45, 9 Rh at 2.62 to 2.76", "Al65": "C70 1.95, C66 2.33, Rh54 2.43, Rh55 2.45, Rh50 2.50", "C66": "H67 1.10, H69 1.10, H68 1.10, Rh50 2.14, Al65 2.33", "Cl74": "Rh52 2.43, Rh56 2.45, Rh51 2.45"}, "bader_charges_e": {"Rh50": -0.14, "Rh51": 0.08, "Rh52": 0.07, "Rh54": -0.49, "Rh55": -0.46, "Rh56": 0.06, "Al65": 2.19, "C66": -0.39, "Cl74": -0.44}, "moments_muB": {"cell": 1.96, "Rh50": -0.1, "Rh51": -0.22, "Rh52": -0.26, "Rh54": -0.21, "Rh55": -0.18, "Rh56": -0.22, "Al65": 0.0, "C66": 0.0, "Cl74": -0.02}, "work_function_eV": 4.76, "d_band_centres_from_the_fermi_level_eV": {"Rh50": -2.13, "Rh51": -2.08, "Rh52": -2.1, "Rh54": -2.1, "Rh55": -2.05, "Rh56": -2.09}, "cell's_moment_by_method_muB": {"r²SCAN+rVV10": 2.0, "rev-vdW-DF2": 0.0, "RPBE": 0.0}, "dipole_e_Å": 0.26}, {"state": "the path's start", "is": "a minimum", "energy_eV": 0.01, "lengths_Å": {"Al65–Cl74": 4.2, "Al65–Rh50": 2.49, "Al65–Rh54": 2.42, "Al65–Rh55": 2.44, "Cl74–Rh51": 2.46, "Cl74–Rh52": 2.43, "Cl74–Rh56": 2.45, "C66–Rh50": 2.12}}, {"state": "intermediate 1", "is": "a minimum", "energy_eV": 0.08, "lengths_Å": {"Al65–Cl74": 3.34, "Al65–Rh50": 2.45, "Al65–Rh54": 2.4, "Al65–Rh55": 2.53, "Cl74–Rh51": 3.7, "Cl74–Rh52": 4.51, "Cl74–Rh56": 2.44, "C66–Rh50": 2.16}, "other_bonds_since_the_reactants": "Rh55–Cl74 and Rh60–Cl74 formed"}, {"state": "the saddle", "is": "a saddle", "energy_eV": 0.24, "lengths_Å": {"Al65–Cl74": 2.63, "Al65–Rh50": 2.48, "Al65–Rh54": 2.47, "Al65–Rh55": 2.52, "Cl74–Rh51": 3.28, "Cl74–Rh52": 4.36, "Cl74–Rh56": 2.69, "C66–Rh50": 2.16}, "angles_deg": {"Rh50–Al65–Cl74": 102, "Rh54–Al65–Cl74": 120, "Rh55–Al65–Cl74": 56, "Rh51–Cl74–Al65": 80, "Rh52–Cl74–Al65": 117, "Rh56–Cl74–Al65": 120}, "imaginary_wavenumber_per_cm": 89, "bonded_neighbours_Å": {"Rh50": "C66 2.16, Al65 2.48, 9 Rh at 2.66 to 2.82", "Rh51": "9 Rh at 2.61 to 2.72", "Rh52": "9 Rh at 2.65 to 2.69", "Rh54": "Al65 2.47, 9 Rh at 2.63 to 2.77", "Rh55": "Cl74 2.40, Al65 2.52, 9 Rh at 2.67 to 2.76", "Rh56": "9 Rh at 2.64 to 2.74, Cl74 2.69", "Al65": "C70 1.94, C66 2.25, Rh54 2.47, Rh50 2.48, Rh55 2.52, Cl74 2.63", "C66": "H69 1.09, H67 1.10, H68 1.11, Rh50 2.16, Al65 2.25", "Cl74": "Rh55 2.40, Rh56 2.69, Al65 2.63"}, "bader_charges_e": {"Rh50": -0.17, "Rh51": -0.01, "Rh52": -0.05, "Rh54": -0.44, "Rh55": -0.2, "Rh56": 0.03, "Al65": 2.25, "C66": -0.43, "Cl74": -0.57}, "moments_muB": {"cell": 1.19, "Rh50": -0.11, "Rh51": -0.41, "Rh52": -0.47, "Rh54": -0.21, "Rh55": -0.17, "Rh56": -0.36, "Al65": 0.0, "C66": 0.0, "Cl74": -0.03}, "work_function_eV": 4.82, "dipole_e_Å": 0.22}, {"state": "the path's end", "is": "a minimum", "energy_eV": 0.12, "lengths_Å": {"Al65–Cl74": 2.27, "Al65–Rh50": 2.48, "Al65–Rh54": 2.46, "Al65–Rh55": 2.8, "Cl74–Rh51": 3.75, "Cl74–Rh52": 5.19, "Cl74–Rh56": 3.53, "C66–Rh50": 2.15}, "bonded_neighbours_Å": {"Rh50": "C66 2.15, Al65 2.48, 9 Rh at 2.66 to 2.81", "Rh51": "9 Rh at 2.62 to 2.71", "Rh52": "9 Rh at 2.65 to 2.68", "Rh54": "Al65 2.46, 9 Rh at 2.63 to 2.77", "Rh55": "Cl74 2.45, 9 Rh at 2.67 to 2.76, Al65 2.80", "Rh56": "9 Rh at 2.63 to 2.70", "Al65": "C70 1.95, C66 2.31, Cl74 2.27, Rh54 2.46, Rh50 2.48, Rh55 2.80", "C66": "H69 1.09, H67 1.10, H68 1.11, Rh50 2.15, Al65 2.31", "Cl74": "Al65 2.27, Rh55 2.45"}, "bader_charges_e": {"Rh50": -0.22, "Rh51": -0.03, "Rh52": -0.05, "Rh54": -0.48, "Rh55": 0.02, "Rh56": -0.03, "Al65": 2.29, "C66": -0.38, "Cl74": -0.69}, "moments_muB": {"cell": 1.16, "Rh50": -0.1, "Rh51": -0.43, "Rh52": -0.49, "Rh54": -0.19, "Rh55": -0.18, "Rh56": -0.46, "Al65": 0.0, "C66": -0.01, "Cl74": -0.01}, "work_function_eV": 4.91, "dipole_e_Å": 0.17, "other_bonds_since_the_reactants": "Rh55–Cl74 formed"}, {"state": "the surface after the step", "is": "a minimum", "bonded_neighbours_Å": {"Rh50": "9 Rh at 2.66 to 2.68", "Rh51": "9 Rh at 2.66 to 2.68", "Rh52": "9 Rh at 2.66 to 2.68", "Rh54": "9 Rh at 2.66 to 2.68", "Rh55": "9 Rh at 2.66 to 2.68", "Rh56": "9 Rh at 2.66 to 2.68"}, "bader_charges_e": {"Rh50": -0.05, "Rh51": -0.05, "Rh52": -0.05, "Rh54": -0.05, "Rh55": -0.05, "Rh56": -0.05}, "moments_muB": {"cell": 0.5, "Rh50": -0.46, "Rh51": -0.46, "Rh52": -0.46, "Rh54": -0.46, "Rh55": -0.46, "Rh56": -0.46}, "work_function_eV": 5.22, "cell's_moment_by_method_muB": {"r²SCAN+rVV10": 0.5, "rev-vdW-DF2": 0.0, "RPBE": 0.0}, "dipole_e_Å": 0.01}, {"state": "the leaving gas", "is": "a molecule of AlC₂H₆Cl", "lengths_Å": {"Al65–Cl74": 2.11}, "bonded_neighbours_Å": {"Al65": "C66 1.94, C70 1.94, Cl74 2.11", "C66": "H69 1.09, H68 1.09, H67 1.09, Al65 1.94", "Cl74": "Al65 2.11"}, "bader_charges_e": {"Al65": 2.36, "C66": -0.77, "Cl74": -0.85}, "homo_lumo_gap_eV": {"r²SCAN+rVV10": 5.82}}]}, "structures": {"about": "Positions in Å of the reacting groups and the atoms that hold them, with the vacuum along +z. The slab is periodic in its plane, so two bonded atoms may be printed a cell apart. The minima and saddles are r²SCAN+rVV10's.", "the path's start": "Rh50 3.97 -0.80 12.72; Rh51 2.66 1.54 12.51; Rh52 1.29 3.89 12.53; Rh54 6.73 -0.81 12.51; Rh55 5.37 1.58 12.51; Rh56 4.05 3.89 12.53; Al65 5.56 0.08 14.43; C66 3.21 -0.91 14.69; H67 2.12 -1.09 14.61; H68 3.29 0.00 15.31; H69 3.62 -1.76 15.24; C70 5.88 0.25 16.34; H71 5.68 -0.69 16.86; H72 5.23 1.02 16.78; H73 6.91 0.53 16.52; Cl74 2.65 3.12 14.39", "the saddle": "Rh50 3.97 -0.80 12.71; Rh51 2.64 1.55 12.48; Rh52 1.32 3.87 12.50; Rh54 6.73 -0.80 12.51; Rh55 5.36 1.58 12.55; Rh56 3.99 3.88 12.53; Al65 5.50 0.00 14.50; C66 3.44 -0.87 14.80; H67 2.36 -0.98 14.72; H68 3.54 0.01 15.46; H69 3.81 -1.75 15.33; C70 6.32 -0.20 16.25; H71 6.52 -1.25 16.46; H72 5.68 0.19 17.05; H73 7.27 0.34 16.28; Cl74 4.84 2.54 14.70", "the path's end": "Rh50 3.96 -0.80 12.70; Rh51 2.65 1.57 12.49; Rh52 1.33 3.87 12.50; Rh54 6.73 -0.79 12.50; Rh55 5.36 1.58 12.59; Rh56 4.00 3.88 12.49; Al65 5.51 -0.38 14.60; C66 3.26 -0.92 14.73; H67 2.18 -0.71 14.64; H68 3.56 -0.18 15.50; H69 3.37 -1.92 15.15; C70 6.20 -1.29 16.17; H71 6.12 -2.37 16.06; H72 5.66 -1.00 17.08; H73 7.25 -1.04 16.32; Cl74 5.40 1.86 15.02"}, "notes_on_the_results": {"doubts": ["In r²SCAN+rVV10 this slab is slightly lower with weak magnetic moments, which are probably an artefact of the functional."]}, "run_times": ["search for the lowest product with the learned potential PET-MAD and D3(BJ), 2 runs (74 atoms): 109 to 235 s each on 16 vCPUs (AMD EPYC).", "first guesses at the step's saddles with the learned potential PET-MAD and D3(BJ), 2 runs (74 atoms): 243 to 454 s each on 16 vCPUs (AMD EPYC, Intel Xeon).", "relaxations with a learned potential, and not DFT, 2 runs (64 to 74 atoms): 2 to 37 s each on one shared H100.", "checks of the proposed structures with the learned potential PET-MAD and D3(BJ), 3 runs (74 atoms): 10 to 69 s each on 8 vCPUs (AMD EPYC, Intel Xeon).", "r²SCAN+rVV10 relaxation in our DFT code, with the learned potential PET-MAD choosing the steps, 10 runs (64 to 74 atoms): 109 to 1,544 s each on 16 vCPUs (AMD EPYC, Intel Xeon).", "r²SCAN+rVV10 single point in our DFT code, with a search for lower electronic states, 14 runs (64 to 74 atoms): 333 to 1,765 s each on 16 vCPUs (AMD EPYC, AMD EPYC 9755, Intel Xeon).", "r²SCAN+rVV10 relaxation of a molecule in our DFT code, with the learned potential PET-MAD choosing the steps, 3 runs (10 atoms): 19 to 35 s each on 8 vCPUs (AMD EPYC, Intel Xeon).", "r²SCAN+rVV10 single point of a molecule in our DFT code, with a search for lower electronic states, 3 runs (10 atoms): 20 to 35 s each on 8 vCPUs (AMD EPYC, AMD EPYC 9755).", "search for the step's paths with the learned potential PET-MAD and D3(BJ) (74 atoms): 587 s on 16 vCPUs (Intel Xeon).", "searches for saddles and their ends with a learned potential, and not DFT, 3 runs (74 atoms): 6 to 40 s each on one shared H100.", "turning groups about their bonds, with no energies: 2 s on 4 vCPUs (AMD EPYC).", "r²SCAN+rVV10 search for saddles and their ends in our DFT code, with the learned potential PET-MAD choosing the steps (74 atoms): 33,287 s on 16 vCPUs (AMD EPYC).", "rev-vdW-DF2 single point of a molecule in our DFT code, with a search for lower electronic states (10 atoms): 18 s on 8 vCPUs (AMD EPYC 9755).", "RPBE single point of a molecule in our DFT code, with a search for lower electronic states (10 atoms): 18 s on 8 vCPUs (Intel Xeon).", "rev-vdW-DF2 single point in our DFT code, with a search for lower electronic states (74 atoms): 788 s on 16 vCPUs (Intel Xeon).", "RPBE single point in our DFT code, with a search for lower electronic states (74 atoms): 429 s on 16 vCPUs (AMD EPYC).", "rev-vdW-DF2 single points on 3 structures in our DFT code, with a search for lower electronic states (74 atoms): 2,020 s on 16 vCPUs (Intel Xeon Platinum 8259CL).", "RPBE single points on 3 structures in our DFT code, with a search for lower electronic states (74 atoms): 981 s on 16 vCPUs (AMD EPYC).", "r²SCAN+rVV10 force constants by finite differences in our DFT code, 4 runs (64 to 74 atoms): 2,339 to 9,929 s each on 16 vCPUs (AMD EPYC, Intel Xeon).", "r²SCAN+rVV10 force constants by finite differences in our DFT code (10 atoms): 258 s on 8 vCPUs (AMD EPYC 9755)."]}